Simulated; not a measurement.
{"formula": "CaAg2SiTe4", "space_group": "I-42m", "property": "refractive index and optical absorption", "method": {"name": "r²SCAN+rVV10 by independent particles, moved to HSE06's gap, without excitons, local fields, phonons or spin–orbit coupling", "program": "dft", "known_error": "In our tests on 54 crystals with direct gaps over 1.2 eV, it missed the refractive index measured below the gap by 3% on average, while Abbe numbers were about a quarter too high, and absorption near the edge was often only half the measured."}, "notes": ["If p, d or f levels of Te form a band edge, spin–orbit coupling mixes them, which can shrink the spread between polarisations.", "The onsets share the error of HSE06's gap. In our tests on 80 compounds of Cu or Ag, HSE06 missed the measured gap by 0.35 eV on average, and was usually too narrow.", "The remaining notes are on the crystal's structure and ground state.", "r²SCAN+rVV10 puts Cu's and Ag's filled d levels too high, so such a compound's gap is typically 0.6 to 1.1 eV too narrow, and can close."], "caution": "Some of these results are doubtful; see the notes after them.", "structure": {"cell": {"a": 6.788, "c": 11.22}, "sites": [["Ag", "4d", 0, 0.5, 0.25], ["Ca", "2a", 0, 0, 0], ["Si", "2b", 0, 0, 0.5], ["Te", "8i", 0.2137, 0.2137, 0.3707]], "relaxed_in": "r²SCAN+rVV10", "starting_structure": "a calculated one from the Alexandria database"}, "values": {"refractive_index_at_long_wavelengths": 2.72, "electronic_permittivity": 7.41, "refractive_index_at_589_nm": 3.21, "refractive_index_at_589_nm_by_polarisation": {"across c": 3.19, "along c": 3.24}, "birefringence_at_long_wavelengths": 0.032, "birefringence_at_589_nm": 0.046, "abbe_number": null, "onset_of_direct_absorption_at_1_per_μm_eV": 2.16, "onset_above_band_gap_eV": 0.22, "onset_of_direct_absorption_at_10_per_μm_eV": 2.48, "direct_absorption_at_589_nm_per_μm": 0.72, "efficiency_of_an_ideal_solar_cell_0.5_μm_thick_by_direct_absorption_percent": 18.3}, "ground_state": {"method": "r²SCAN+rVV10", "program": "dft", "energy_above_hull_meV_per_atom": 83, "magnetic_order": "none"}, "notes_on_the_results": {"notes": ["Every transition is moved up by 0.42 eV, which makes the least direct gap 2.04 eV, as in HSE06. The band gap in HSE06 is 1.94 eV, and without phonons nothing is absorbed between the two.", "The transition across r²SCAN+rVV10's least direct gap, at Γ, is allowed: its Kane energy 2|p|²/m is 2.68 eV, as a mean over polarisations (0.00 across c and 8.1 along c).", "Some polarisation reaches 1 per μm at 2.06 eV, and at 2.19 eV all of them do, a spread of 0.13 eV. By axis, it is first reached at 2.19 eV across c and 2.06 eV along c.", "Up to 9 eV, the mean ε₂, smoothed, has peaks of 4.5 at 2.7 eV, 11 at 3.6 eV and 11 at 4.8 eV.", "Light of 589 nm lies above the direct gap, so the index there is the real part of a complex one, which we haven't tested and which can change fast with the wavelength. The mean index rises by 0.4387 from 656 to 486 nm, for an Abbe number of 5.0, which doesn't count, since the crystal absorbs at or near those wavelengths.", "Sunlight (AM1.5G) offers 16.0 mA/cm² above the band gap of 1.94 eV, of which a film 500 nm thick on a mirror, with no reflection at its front, absorbs 12.2 by direct transitions. With only the radiative loss of a perfect absorber with that gap, a film's efficiency would be 18.3%.", "Spin–orbit coupling, which is left out, narrows the least direct gap by 0.19 eV, and may move the onsets by as much. The absorption at 589 nm could then be much stronger."]}, "run_times": {"this_property": ["HSE06 single point with band energies (8 atoms, 75 k-points, bands at 7 k-points): 49 s on 16 vCPUs (AMD EPYC).", "r²SCAN+rVV10 single point with independent-particle optics, 2 runs (8 atoms, 75 k-points): 26 s (1 k-point for the optics, 22 empty bands) and 1.8 min (51 empty bands) on 4 vCPUs (AMD EPYC).", "Together these used 22 vCPU-minutes."]}}